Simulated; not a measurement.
{"formula": "TaRhPtCu", "space_group": "I-4m2", "property": "Bader charges", "method": {"name": "r²SCAN, with Bader's analysis of the density", "program": "our DFT code", "known_error": "In our tests on over 100 crystals, our DFT code's and VASP's mean charges of an element differed by 0.01 e in the median, and by about 0.3 e at most, in perchlorates, where our DFT code's match a calculation with all the electrons."}, "notes": ["A Bader charge is not an oxidation state: in a salt it's usually smaller, and in an alloy it also counts how the atoms share the space.", "Our own script averages the atoms' charges, and gives any maximum of the density on a bond between two like atoms of a non-metal or metalloid to those atoms.", "Electrons between the atoms, as in an electride, count as an atom's unless the density has a maximum there.", "The values leave out spin–orbit coupling."], "values": {"mean_charges_e": {"Ta": 1.64, "Rh": -0.6, "Pt": -1.07, "Cu": 0.03}, "mean_basin_volumes_Å3": {"Ta": 12.3, "Rh": 15.9, "Pt": 18.4, "Cu": 11.2}}, "structure": {"cell": {"a": 3.941, "c": 7.43}, "sites": [["Ta", "2a", 0, 0, 0], ["Rh", "2c", 0, 0.5, 0.25], ["Pt", "2d", 0, 0.5, 0.75], ["Cu", "2b", 0, 0, 0.5]], "relaxed_in": "r²SCAN", "starting_structure": "a calculated one from the Alexandria database"}, "ground_state": {"method": "r²SCAN", "program": "our DFT code", "energy_above_hull_meV_per_atom": 0, "magnetic_order": "none"}, "run_times": {"this_property": ["Our DFT code, r²SCAN single point with Bader charges (4 atoms, 3,456 k-points): 32 s on 4 vCPUs (AMD EPYC)."]}}